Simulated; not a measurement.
{"formula": "WSe2", "space_group": "P6_3/mmc", "property": "an insulator's gap by self-consistent GW, with excitons in the screening", "method": {"name": "QSGW with the vertex, starting from the crystal as relaxed in r²SCAN+rVV10", "program": "VASP 6.6.1; our DFT code", "as_run": ["QSGW with the vertex, by VASP on top of our DFT code's G₀W₀, on the structure that r²SCAN+rVV10 relaxed in our DFT code, without spin–orbit coupling or phonons. Starting from HSE06, the levels and orbitals are iterated in both G and the screening, first plainly and then with the attraction between electrons and holes in the screening."], "by_quantity": ["band gap, least direct gap: QSGW with the vertex"], "in_general": "Quasiparticle self-consistent GW, with a vertex that adds the attraction between electrons and holes to its screening, and so removes most of plain QSGW's excess. A like method missed measured gaps by 0.3 eV on average over 101 crystals (Großmann and colleagues, 2025). Spin–orbit coupling and phonons, which both narrow gaps, are left out. Our DFT code calculates the first step and VASP the further cycles. Our own scripts extrapolate the first step in plane waves and k-points, add the cycles' change, corrected for their coarse mesh, and interpolate onto denser bands."}, "notes": ["QSGW with the vertex, by VASP on top of our DFT code's G₀W₀, on the structure that r²SCAN+rVV10 relaxed in our DFT code, without spin–orbit coupling or phonons. Starting from HSE06, the levels and orbitals are iterated in both G and the screening, first plainly and then with the attraction between electrons and holes in the screening.", "The attraction between electrons and holes makes the electrons screen more strongly, and that is what narrows the gap."], "structure": {"cell": {"a": 3.3, "c": 13.15}, "sites": [["W", "2c", "1/3", "2/3", 0.25], ["Se", "4f", "1/3", "2/3", 0.6233]], "relaxed_in": "r²SCAN+rVV10", "starting_structure": "a measured one from the Crystallography Open Database"}, "values": {"band_gap_by_QSGW_with_the_vertex_in_eV": 1.52, "least_direct_gap_by_QSGW_with_the_vertex_in_eV": 1.85}, "notes_on_the_results": {"notes": ["Band gap by QSGW with the vertex: 1.52 eV, indirect, from Γ to a point near k = (0.18, 0.18, 0). The least direct gap is 1.85 eV, at K. Here k is in the reciprocal axes of the conventional cell.", "Between the two edge states HSE06 gives a gap of 1.50 eV, one step of GW from it gives 1.58, QSGW gives 1.62 and QSGW with the vertex gives 1.52.", "Spin–orbit coupling narrows r²SCAN's gap by 0.08 eV, which isn't included."], "on_the_method": {"caveats": ["The vertex's step is from 24 k-points, with 18 filled bands and 23 empty ones. The numerical error is about ±0.20 eV, its largest part from the wide broadening with which the cycles were run."], "uncertainty_of_the_calculation": {"band gap": "0.2 eV"}}}, "run_times": {"this_calculation": ["Our DFT code, G₀W₀@HSE06 quasiparticle energies with their ground state (6 atoms, 98 k-points, 328 bands, 100 eV screening cutoff): 8.5 min on 16 vCPUs (Intel Xeon).", "Our DFT code, G₀W₀@HSE06 quasiparticle energies with their ground state (6 atoms, 243 k-points, 328 bands, 100 eV screening cutoff): 31 min on 60 vCPUs (Intel Xeon).", "Our DFT code, G₀W₀@r²SCAN quasiparticle energies with their ground state, 4 runs (6 atoms, 9 k-points): from 10 s (328 bands, 100 eV screening cutoff) to 2.7 min (1,240 bands, 260 eV screening cutoff) on 4 vCPUs (AMD EPYC), summing to 3.9 min.", "Our DFT code, r²SCAN+rVV10 single point with band energies, 2 runs (6 atoms, 98 k-points): 6 s (bands at 3 k-points) and 14 s (bands at 37 k-points) on 4 vCPUs (Intel Xeon).", "Our DFT code, r²SCAN single point, 2 runs (6 atoms): 3 s (98 k-points) and 3 s (363 k-points) on 4 vCPUs (AMD EPYC).", "Our DFT code, r²SCAN single point with band energies, 3 runs (6 atoms, 98 k-points): from 3 s (bands at 4 k-points) to 5 s (bands at 70 k-points) on 4 vCPUs (AMD EPYC), summing to 12 s.", "Our DFT code, r²SCAN+SOC single point with band energies (6 atoms, 98 k-points, with a search for the band edges over many further k-points): 45 s on 16 vCPUs (AMD EPYC)."]}}